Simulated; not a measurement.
{"formula": "SrGa2S4", "space_group": "I422", "property": "relaxed structure and formation energy", "method": {"name": "r²SCAN", "program": "dft", "known_error": "On compounds other than oxides and halides in our tests, it missed measured formation enthalpies by 0.06 eV per atom and volumes by 1.6% on average. Its competing phases and elements may have used any of our builds. Put on one zero, their energies agreed within 0.13 meV per atom in nine of ten, but about one magnetic run in fifty ended in another state."}, "notes": ["A learned potential took the relaxation's first steps, and DFT finished it. No distortion of lower symmetry was looked for, except any that an order of spins or orbitals brings, so the crystal may be unstable against one.", "The hull is built from a list of measured and predicted phases of these elements, in the same method. Most of those were relaxed by a learned potential and then loosely by DFT, which in a few left the potential's cell as it was.", "The gap in r²SCAN is typically 20 to 30% too narrow, by our tests."], "structure": {"cell": {"a": 7.462, "c": 5.98}, "sites": [["Sr", "2a", 0, 0, 0], ["Ga", "4c", 0, 0.5, 0], ["S", "8j", 0.1642, 0.6642, 0.25]], "relaxed_in": "r²SCAN", "before_relaxation": {"source": "a calculated one from the Alexandria database", "space_group": "I422", "cell": {"a": 7.513, "c": 6.027}, "sites": [["Sr", "2a", 0, 0, 0], ["Ga", "4c", 0, 0.5, 0], ["S", "8j", 0.1646, 0.6646, 0.25]]}}, "values": {"formation_energy_eV_per_atom": -1.345, "energy_above_hull_meV_per_atom": 33, "cohesive_energy_eV_per_atom": 4.1, "band_gap_eV": 3.15, "gap_is_direct": false, "least_direct_gap_eV": 3.32, "density_g_per_cm3": 3.54, "volume_Å3_per_atom": 23.78, "magnetic_order": "none", "dimensions_of_bonding": 3, "is_polar": false, "nearest_neighbours_Å": {"Ga–S": 2.29, "Sr–S": 3.16}, "neighbours": {"Sr": "8 S at 3.16 Å", "Ga": "4 S at 2.29 Å [GaS₄ tetrahedron, angles 98 to 115°]", "S": "2 Ga at 2.29 Å (82° apart) and 2 Sr at 3.16 Å"}, "shortest_distances_of_other_pairs_Å": {"Ga–Ga": 2.99, "Sr–Ga": 3.73}, "lowest_mixture_of_other_formulas": [{"formula": "Sr2Ga2S5", "space_group": "Pbca", "share_of_atoms": 0.643, "formation_energy_eV_per_atom": -1.613, "structure_is_from": "the Materials Project"}, {"formula": "Ga2S3", "space_group": "Cc", "share_of_atoms": 0.357, "formation_energy_eV_per_atom": -0.813, "structure_is_from": "the Materials Project"}], "energy_above_that_mixture_meV_per_atom": -18}, "measured": ["Measured on SrGa2S4 (orthorhombic, Fddd): band gap 4.4 eV."], "notes_on_the_results": {"notes": ["Through its 8 S, Sr shares edges with 4 Ga, and corners with 8 Sr and 8 Ga. Through its 4 S, Ga shares edges with 2 Sr and 2 Ga, and corners with 4 Sr.", "The formation energy is relative to fcc Sr (ferromagnetic in r²SCAN, unlike the real metal; the moments lower that metal by about 8 meV per Sr atom), α-Ga and orthorhombic S₈.", "The crystal lies 33 meV per atom above another structure of this formula, one from the Materials Project in space group Fddd. That structure has a formation energy of −1.379 eV per atom and 23.7 Å³ per atom, and is listed with 56 atoms in its primitive cell. On its own mesh of k-points, that structure's gap is 3.3 eV in r²SCAN. The Materials Project or the COD lists a sample in that space group.", "No moments survive from a start with parallel spins.", "The band gap is indirect, from a point near k = (0.29, 0.29, 0) to the zone-boundary point k = (1, 0, 0). The least direct gap lies at the zone-boundary point k = (1, 0, 0). Here k is in the reciprocal axes of the conventional cell."]}, "run_times": {"relaxation_and_ground_state": ["The learned potential PET-MAD, first guess at the structure, which DFT may not use (7 atoms): 12 s on 4 vCPUs (AMD EPYC).", "r²SCAN single point, 2 runs (7 atoms): 8 s (4×4×4 k-mesh, spin-polarised) and 8 s (256 k-points) on 4 vCPUs (AMD EPYC).", "r²SCAN relaxation (7 atoms, 4×4×4 k-mesh, 5 steps): 9 s on 4 vCPUs (AMD EPYC).", "r²SCAN single point with band energies, 3 runs (7 atoms, 4×4×4 k-mesh): from 6 s (bands at 9 k-points) to 12 s (bands at 61 k-points) on 4 vCPUs (AMD EPYC), summing to 26 s.", "Together these used 4.2 vCPU-minutes."]}}